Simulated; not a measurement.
{"formula": "Ca2CuO2Cl2", "space_group": "I4/mmm", "property": "electric field gradients and quadrupole couplings", "method": {"name": "r²SCAN+U (U = 3 eV on Cu)", "program": "dft", "known_error": "In our tests on 74 crystals, none a known magnet or with a U, 83 quadrupole couplings lay typically 10% from the measured ones, but small ones can be far off, and in four salts with nearly degenerate d orbitals Fe's Mössbauer splittings were mostly 1.6 to 3 times too large."}, "notes": ["The gradients are for atoms at rest. Vzz is the tensor's principal value of largest size. A coupling is the size of eQVzz/h, for the isotope's tabulated quadrupole moment Q (Stone, IAEA, INDC(NDS)-0833, 2021).", "The gradients are those of the magnetic state, whose order, uneven filling of the orbitals or slight distortion can give a site a gradient or an asymmetry that the structure's symmetry forbids. Where it makes a site's atoms differ, the largest is given. An NQR line leaves out the hyperfine field of that order, which would split it.", "The remaining notes are on the crystal's structure and ground state.", "In our tests on ten oxides and oxychlorides of divalent Cu, the gap in r²SCAN with a U missed measured ones by 0.4 eV on average, and was from 1.0 too narrow to 0.4 too wide.", "r²SCAN+U can choose the wrong magnetic order, or give one to a crystal that really has none."], "caution": "The crystal's structure or ground state is in some doubt; see the notes after the results.", "structure": {"cell": {"a": 3.856, "c": 15.171}, "sites": [["Ca", "4e", 0, 0, 0.3974], ["Cu", "2a", 0, 0, 0], ["O", "4c", 0, 0.5, 0], ["Cl", "4e", 0, 0, 0.1809]], "relaxed_in": "r²SCAN+U (U = 3 eV on Cu)", "starting_structure": "a measured one from the Crystallography Open Database"}, "values": {"sites": {"Ca": {"Vzz_1e21_V_per_m2": 0.4, "asymmetry": 0.0, "isotope": "43Ca", "quadrupole_coupling_size_MHz": 0.394, "highest_NQR_line_MHz": 0.084}, "Cu": {"Vzz_1e21_V_per_m2": -9.29, "asymmetry": 0.0, "Vzz_axis": "along c", "isotope": "63Cu", "quadrupole_coupling_size_MHz": 49.4, "highest_NQR_line_MHz": 24.7}, "O": {"Vzz_1e21_V_per_m2": 8.48, "asymmetry": 0.25, "isotope": "17O", "quadrupole_coupling_size_MHz": 5.25, "highest_NQR_line_MHz": 1.56}, "Cl": {"Vzz_1e21_V_per_m2": -0.46, "asymmetry": 0.0, "isotope": "35Cl", "quadrupole_coupling_size_MHz": 0.903, "highest_NQR_line_MHz": 0.452}}}, "ground_state": {"method": "r²SCAN+U", "program": "dft", "energy_above_hull_meV_per_atom": 0, "magnetic_order": "antiferromagnetic"}, "notes_on_the_results": {"notes": ["By Löwdin's projections, Cu's d orbitals hold 9.33 electrons, and dxy + dx²−y² − (dxz + dyz)/2 − dz² is −0.57, with z along the axis of Vzz. These counts move charge from anions to cations, so they compare only between sites with like neighbours, and to about 0.03 electron. A positive imbalance makes Vzz more positive, but uneven p orbitals, which aren't counted, often outweigh it.", "The remaining notes are on the crystal's structure and ground state.", "The electrons with a U may settle in several states, and this is the lowest that a search found in this cell."]}, "run_times": {"this_property": ["r²SCAN+U single point with electric field gradients (14 atoms, 200 k-points, spin-polarised): 10 s on 16 vCPUs (AMD EPYC).", "r²SCAN+U single point (14 atoms, 200 k-points, spin-polarised): 14 s on 16 vCPUs (AMD EPYC).", "Together these used 6.4 vCPU-minutes."]}}